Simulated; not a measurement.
{"formula": "Sr2VN3", "space_group": "C2/c", "property": "point defect", "of": {"defect": "O on N's site", "site": ["N", "8f", 0.2239, 0.3399, 0.3666]}, "method": {"name": "HSE06 supercell at one k-point, with the atoms held where r²SCAN left them after a search in PBEsol, and corrected for its size", "program": "VASP 6.6.1, with our DFT code for the band gap and the permittivities, and pydefect 0.10.1 for the correction", "known_error": "Twenty donors' levels were 0.13 eV from measured ones on average, but the eight deeper than 0.1 eV were 0.3 off and the worst 1.2."}, "notes": ["Only the nearest neighbours are listed, so longer bonds may be left out.", "The remaining notes are on the crystal's structure and ground state.", "The gap in r²SCAN is typically 20 to 30% too narrow, by our tests."], "caution": "Some of these results are doubtful; see the notes after them.", "values": {"host_band_gap_eV": 2.54, "stable_charges": [1, 0], "further_charges_may_be_stable": true, "transition_levels": [{"charges": "+1/0", "above_valence_band_eV": 2.18, "below_conduction_band_eV": 0.35}]}, "structure": {"cell": {"a": 5.703, "b": 10.987, "c": 12.296, "beta": 90.75}, "sites": [["Sr", "8f", 0.2456, 0.1109, 0.4228], ["Sr", "8f", 0.2464, 0.1973, 0.8539], ["V", "8f", 0.2449, 0.4978, 0.3359], ["N", "4e", 0, 0.0237, 0.25], ["N", "4e", 0, 0.5516, 0.25], ["N", "8f", 0.2239, 0.3399, 0.3666], ["N", "8f", 0.2394, 0.0894, 0.0467]], "relaxed_in": "r²SCAN", "starting_structure": "a calculated one from the Materials Project"}, "ground_state": {"method": "r²SCAN", "program": "our DFT code", "energy_above_hull_meV_per_atom": 0, "magnetic_order": "none"}, "notes_on_the_results": {"notes": ["Charges from +1 to −1 were calculated, in a supercell of 72 atoms whose images lie 10.2 Å apart. There, at one mean-value k-point, away from Γ, VASP relaxed eleven defect structures with PBEsol, and then, with r²SCAN, the best at each charge that the defect held. A relaxation stops, often at its first step in the second functional, once it is predicted to gain under 4 meV more in the first or 8 meV in the second, and that gain is counted. One that runs out of steps may have up to 50 meV left. The size correction (after Kumagai and Oba) uses a static permittivity of 15 to 25 by axis. Of three sites it is on the one that is lowest at a charge of +1, by 0.63 and 0.67 eV in PBEsol. Its other charges were started only there, and on another site its levels may differ. Of the four sites that N has, only three were calculated.", "VASP then ran HSE06 on three of the defect's structures and on the perfect cell, with the atoms held. Those are the states that were stable in r²SCAN or might become so, and the hybrid hasn't tested any other charge. The valence-band top is the perfect cell's highest level, moved by r²SCAN's step from its k-point to the true top, and the gap of 2.5 eV is HSE06's by our DFT code.", "As the Fermi level rises through the gap, the defect's charge goes from +1 to 0. (+1/0) lies 2.18 eV above the valence-band top and 0.35 eV below the conduction-band bottom. No negative state was found to be stable in the gap (but no starting structure put a second electron into the first one's distortion).", "Counting from the valence-band top, the study from r²SCAN's energies, in the same gap, has (+1/0) at 2.21 eV. That study's energy at a charge of 0 isn't plain r²SCAN's, whose self-interaction tends to spread a carrier. The trapped electron's energy is taken from its orbital, as calculated in the same structure without that carrier. Not all of that study's levels are settled.", "At a charge of +1, it has 1 V at 1.83 Å and 1 Sr at 2.57 Å, where N had 1 V at 1.78 Å and 1 Sr at 2.61 Å. At a charge of 0, with one unpaired electron and 52% of the atoms' spin on one V, it has 1 V at 1.86 Å and 2 Sr at 2.54 to 2.65 Å, where N had 1 V at 1.78 Å and 2 Sr at 2.61 to 2.65 Å.", "With self-interaction taken out, the study in r²SCAN traps an electron 0.32 eV from the conduction-band bottom, at a charge of 0. Methods can differ by half an eV or more on such a carrier, even on one structure.", "At a charge of −1 the extra electrons spread widely from each of the search's usual starting structures that settled in PBEsol, whose conduction band lies too low. So three distorted starting structures were relaxed again at a k-point where that band lies 0.28 eV higher. None gave a settled structure with those electrons localised in the gap. A DX centre isn't ruled out.", "HSE06 often makes so wide a gap too narrow, by a few tenths of an eV or, in the widest, by over 2 eV, so levels may lie further from one edge or both than is given, and one just inside the true gap may be missed."]}, "run_times": {"this_property": ["Our DFT code, r²SCAN single point (24 atoms, 30 k-points): 16 s on 4 vCPUs (AMD EPYC).", "Our DFT code, HSE06 single point with band energies (24 atoms, 30 k-points, bands at 5 k-points): 4.6 min on 16 vCPUs (AMD EPYC).", "Our DFT code, r²SCAN single point with band energies (24 atoms, 75 k-points, bands at 4 k-points): 12 s on 16 vCPUs (AMD EPYC).", "Our DFT code, r²SCAN DFPT Γ-point phonons, permittivity and Born charges with their ground state (24 atoms, 48 k-points, further k-points of its own for the field's response): 99 s on 16 vCPUs (AMD EPYC).", "pydefect, finite-size charge corrections, 14 runs: 2 to 3 s each on 4 vCPUs (AMD EPYC), summing to 33 s.", "Its runs, timed or not, include those on the perfect crystal, and the semilocal search for the defect's structures."]}}